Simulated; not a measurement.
{"formula": "BaWO4", "space_group": "I4_1/a", "property": "the thermal expansion, the Grüneisen parameter, and the volume and bulk modulus when warm", "method": {"name": "quasi-harmonic phonons, starting from the crystal as relaxed in r²SCAN", "program": "The DFT code; the learned potential PET-OMAD; the learned potential PET-MAD; the learned potential PET-OMat", "settings": {"functional": "PBEsol", "axes": false}, "run_in": "PBEsol", "by_quantity": ["bulk modulus: PBEsol, Reuss's bound at 300 K, on the crystal relaxed again in that", "Grüneisen parameter: PBEsol, quasi-harmonic to first order, at 300 K, on the crystal relaxed again in that", "heat capacity: PBEsol, quasi-harmonic to first order, at constant pressure, with the electrons' part, if any, at 300 K, on the crystal relaxed again in that", "linear thermal expansion: PBEsol, quasi-harmonic to first order, at 300 K, on the crystal relaxed again in that; a mean over directions", "mean linear thermal expansion: PBEsol, quasi-harmonic to first order, on the crystal relaxed again in that; a mean over directions"], "in_general": "Phonons at a few wavevectors are calculated with the crystal pulled and pushed, after relaxing it in the chosen functional. Grüneisen's relation gives the expansion, at the volume of 0 K. Further anharmonicity and magnetic disorder are left out. For 50 simple crystals at 300 K, PBEsol and r²SCAN were typically 5–10% off measurement, and one time in ten a quarter off (Adachi, 2009; Corruccini and Gniewek, 1961; others). The DFT code gives the forces and stresses. Our own scripts take the compliance and the phonons by finite differences, and sum over the modes. Learned potentials, on structures that they relaxed, usually guide the choice of wavevectors and swelling.", "caveats": ["Learned potentials only chose its wavevectors and screened its stability.", "Here the full approximation takes each frequency as a straight line in the strain. In our test on seven cubic crystals, a fifth to a third of its rise over the first-order value came from that simplification.", "This first-order formula was chosen here over the full quasi-harmonic one because it matched measured expansions better, and this crystal may have been among those compared."]}, "caution": "Some of these results are doubtful; see the notes after them.", "structure": {"origin_choice": 2, "cell": {"a": 5.644, "c": 12.687}, "sites": [["Ba", "4a", 0, 0.25, 0.125], ["W", "4b", 0, 0.25, 0.625], ["O", "16f", 0.125, 0.0196, 0.7036]], "relaxed_in": "r²SCAN", "starting_structure": "a calculated one from the Materials Project"}, "values": {"mean_linear_thermal_expansion_at_300_K_by_PBEsol_in_10⁻⁶/K": 12.3, "mean_linear_thermal_expansion_from_300_to_1000_K_by_PBEsol_in_10⁻⁶/K": 13.1, "mean_Grüneisen_parameter_at_300_K_by_PBEsol": 1.15, "thermal_pressure_coefficient_at_300_K_by_PBEsol_in_MPa/K": 2.26, "Reuss_bulk_modulus_at_300_K_by_PBEsol_in_GPa": "58.9 (and 62.4 at 0 K without vibrations)", "heat_capacity_at_constant_pressure_at_300_K_by_PBEsol_in_J/(K·mol_of_atoms)": 19.7, "volume_at_300_K_with_vibrations_by_PBEsol_in_Å³_per_atom": "16.66 (and 16.44 without them)", "mean_linear_thermal_expansion_at_300_K_in_the_full_quasi-harmonic_approximation_by_PBEsol_in_10⁻⁶/K": 13.2, "share_of_the_positive_part_of_the_expansion_at_300_K_that_modes_with_a_negative_Grüneisen_parameter_cancel_by_PBEsol_in_%": 2}, "notes_on_the_results": {"notes": ["Thermal expansion, quasi-harmonic to first order, in the DFT code with PBEsol, after relaxing the crystal again in that method, to 16.44 Å³ per atom. The phonons are frozen waves at 2 special wavevectors, in supercells of up to 24 atoms, with the crystal pulled and pushed by up to 0.8%. The wavevectors were chosen by the learned potentials PET-OMAD and PET-MAD, which give 12.7 and 10.3 × 10⁻⁶/K for the mean coefficient, on structures that the potentials relaxed and DFT didn't. In our tests such a set typically missed a denser one's mean coefficient by 1%, and one time in ten by 4%.", "At 300 K the mean linear coefficient is 12.3 × 10⁻⁶/K. The mean coefficient is 8.9 at 100 K, 11.4 at 200 K, 12.8 at 400 K, 13.0 at 500 K, 13.3 at 700 K, 13.4 at 1000 K and 13.5 at 1300 K, and averages 13.1 from 300 to 1000 K. The modes and the stiffness are kept as at 0 K, so a real crystal's coefficient usually rises further when hot.", "At 300 K the coefficient is the mean Grüneisen parameter, 1.15, times the heat capacity, 1.96 J/(K cm³), over three times the bulk modulus, 61.0 GPa by Reuss's bound, all at the volume that zero-point motion gives at 0 K. The first two multiply to the thermal pressure coefficient, by which the pressure rises at fixed volume: 2.26 MPa/K. The full quasi-harmonic approximation, which lets the crystal soften as it swells, gives 13.2 × 10⁻⁶/K, and in insulators tends to overshoot. Here the full approximation takes each frequency as a straight line in the strain. In our test on seven cubic crystals, a fifth to a third of its rise over the first-order value came from that simplification.", "The lowest third of the modes, at 85 cm⁻¹ on average and with 47% of their kinetic energy on Ba, have a Grüneisen parameter of 1.63, and add 7.3 × 10⁻⁶/K to the mean coefficient. For the middle third (238 cm⁻¹, 92% on O) those are 0.97 and 3.9, and for the highest (678 cm⁻¹, 93% on O) 0.50 and 1.1. In our test, a finer set of wavevectors typically moved such a parameter by under 0.1, but by up to 0.4, and a frequency by up to 6%. Modes with a negative Grüneisen parameter cancel 2% of what the rest adds.", "Zero-point motion changes the static crystal's volume by +0.56%, and warming to 300 K by a further +0.81%, which makes 16.66 Å³ per atom. That takes the bulk modulus from the static crystal's 62.4 GPa to 58.9. The heat capacity at 300 K is 19.5 J/(K·mol of atoms) at constant volume, and 19.7 at constant pressure.", "The calculated modes' frequencies follow, in cm⁻¹ at the volume of 0 K, with each one's Grüneisen parameter under an even pressure in brackets. At the zone-boundary point q = (0, 0, 1), which stands for 50.0% of the zone: 2 × 43 (−0.27), 2 × 61 (2.36), 2 × 75 (1.27), 2 × 85 (1.61), 2 × 113 (2.46), 2 × 119 (1.46), 2 × 152 (2.61), 2 × 163 (0.97), 2 × 165 (0.80), 2 × 294 (0.67), 2 × 313 (0.26), 2 × 332 (0.65), 2 × 344 (0.54), 2 × 369 (0.86), 2 × 785 (0.30), 2 × 802 (0.27), 2 × 852 (0.25), 2 × 918 (0.24). At q = (1/2, 0, 1/2), which stands for 50.0% of the zone: 47 (−0.51), 58 (1.62), 64 (1.74), 70 (1.68), 76 (0.59), 83 (2.04), 95 (2.13), 95 (2.61), 101 (2.77), 102 (2.67), 122 (2.48), 125 (1.65), 152 (2.04), 152 (1.06), 165 (0.49), 173 (0.60), 180 (2.12), 200 (1.47), 267 (0.02), 298 (0.56), 306 (0.54), 319 (0.69), 319 (0.59), 334 (0.43), 346 (0.70), 350 (0.55), 358 (0.75), 358 (0.68), 2 × 790 (0.26), 800 (0.23), 801 (0.28), 818 (0.27), 876 (0.27), 918 (0.23), 919 (0.24). Here q is in the reciprocal axes of the conventional cell.", "In DFT the crystal is stable at the wavevectors that were calculated, near the volume that zero-point motion gives it, and hasn't been tested elsewhere. It is stable throughout the zone in the learned potentials PET-OMAD, PET-MAD and PET-OMat, on structures that the potentials relaxed and DFT didn't. Left out are defects, melting and other changes of phase, and any anharmonicity beyond the modes' shift with strain."], "on_the_method": {"caveats": ["The wavevectors were chosen by the learned potentials PET-OMAD and PET-MAD, which give 12.7 and 10.3 × 10⁻⁶/K for the mean coefficient, on structures that the potentials relaxed and DFT didn't. In our tests such a set typically missed a denser one's mean coefficient by 1%, and one time in ten by 4%.", "For the middle third (238 cm⁻¹, 92% on O) those are 0.97 and 3.9, and for the highest (678 cm⁻¹, 93% on O) 0.50 and 1.1. In our test, a finer set of wavevectors typically moved such a parameter by under 0.1, but by up to 0.4, and a frequency by up to 6%."]}}, "run_times": {"this_calculation": ["PBEsol single point, 62 runs: from 2 s (12 atoms, 4×4×4 k-mesh) to 33 s (24 atoms, 24 k-points) on 4 vCPUs, summing to 19 min.", "PBEsol relaxation (12 atoms, 4×4×4 k-mesh, 6 steps): 39 s on 4 vCPUs (Intel Xeon).", "The learned potential PET-OMAD, relaxation, and quasi-harmonic phonons in supercells (12-atom unit cell): 40 s on 4 vCPUs (AMD EPYC).", "The learned potential PET-MAD, relaxation, and quasi-harmonic phonons in supercells (12-atom unit cell): 49 s on 4 vCPUs (AMD EPYC).", "The learned potential PET-OMat, relaxation, and quasi-harmonic phonons in supercells (12-atom unit cell): 40 s on 4 vCPUs (AMD EPYC).", "Together these used 86 vCPU-minutes."]}}